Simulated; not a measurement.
{"formula": "K4La3BiS8", "space_group": "R-3m", "property": "refractive index and optical absorption", "method": {"name": "r²SCAN with spin–orbit coupling, by independent particles, with the shift that would give HSE06's gap without the coupling, and without excitons, local fields or phonons", "program": "dft", "known_error": "In our tests it missed 15 measured gaps of compounds of Tl, Pb or Bi by 0.4 eV on average, mostly too low, and eight refractive indices were 4% too high."}, "notes": ["Each transition is smeared by 0.1 eV, which limits how well an onset is placed.", "r²SCAN misplaces the f levels of La, so the transitions from or to them are unreliable.", "The remaining notes are on the crystal's structure and ground state.", "Without spin–orbit coupling, the gap in r²SCAN+rVV10 of a compound of Pb, Bi or Po can be far wider than the real one, as it is in PbTe and Bi₂Te₃.", "With spin–orbit coupling a gap in r²SCAN+rVV10 is usually too narrow, so it needn't be nearer the real one than the gap without."], "values": {"refractive_index_at_long_wavelengths": 2.29, "electronic_permittivity": 5.25, "refractive_index_at_589_nm": 2.46, "refractive_index_at_589_nm_by_polarisation": {"across c": 2.53, "along c": 2.31}, "birefringence_at_long_wavelengths": 0.162, "birefringence_at_589_nm": 0.22, "abbe_number": 9.0, "onset_of_direct_absorption_at_1_per_μm_eV": 3.13, "onset_above_band_gap_eV": 0.18, "onset_of_direct_absorption_at_10_per_μm_eV": 3.16, "direct_absorption_at_589_nm_per_μm": 0, "efficiency_of_an_ideal_solar_cell_0.5_μm_thick_by_direct_absorption_percent": 3.0}, "structure": {"cell": {"a": 8.464, "c": 21.81}, "sites": [["K", "3a", 0, 0, 0], ["K", "9e", 0.5, 0, 0], ["La", "9d", 0.5, 0, 0.5], ["Bi", "3b", 0, 0, 0.5], ["S", "6c", 0, 0, 0.2376], ["S", "18h", 0.1646, 0.8354, 0.5709]], "relaxed_in": "r²SCAN+rVV10", "starting_structure": "a calculated one from the Alexandria database"}, "ground_state": {"method": "r²SCAN+rVV10", "program": "dft", "energy_above_hull_meV_per_atom": 0, "magnetic_order": "none"}, "notes_on_the_results": {"notes": ["Every transition is moved up by 0.49 eV, which without the coupling would make the least direct gap 3.67 eV, as in HSE06. The coupling narrows r²SCAN's least direct gap by 0.54 eV, to 2.63 eV, which the shift makes 3.13 eV. It narrows r²SCAN's band gap by 0.40 eV, and the same change turns the 3.35 eV in HSE06 into 2.95 eV. The calculated cell is nearly 4 copies of a smaller one, whose bands it folds together, so the least direct gap here may be an indirect gap of that smaller cell.", "All polarisations reach 1 per μm together, at 3.13 eV.", "Up to 10 eV, the mean ε₂, smoothed by 0.1 eV, has peaks of 3.6 at 3.3 eV, 5.9 at 4.0 eV, 7.2 at 5.3 eV and 6.5 at 7.3 eV.", "Sunlight (AM1.5G) offers 2.2 mA/cm² above the band gap of 2.95 eV, of which a film 500 nm thick on a mirror, with no reflection at its front, absorbs 1.3 by direct transitions. With only the radiative loss of a perfect absorber with that gap, a film's efficiency would be 3.0%.", "Without the coupling, by the same functional and shift, absorption would reach 1 per μm at 3.69 eV, which is 0.34 eV above its band gap of 3.35 eV; the spread between polarisations would be 0.13 eV; the index at 589 nm would be 2.40; the Abbe number would be 12.6; a film's efficiency would be 0.5%."]}, "run_times": {"this_property": ["r²SCAN single point, 2 runs (16 atoms): 11 s (3×3×3 k-mesh) and 30 s (108 k-points) on 4 vCPUs (Intel Xeon).", "r²SCAN single point with band energies, 2 runs (16 atoms, 3×3×3 k-mesh): 5 s (bands at 36 k-points) and 14 s (bands at 35 k-points) on 16 vCPUs.", "r²SCAN single point with band energies (16 atoms, 3×3×3 k-mesh, bands at 15 k-points): 20 s on 4 vCPUs (Intel Xeon).", "HSE06 single point with band energies (16 atoms, 3×3×3 k-mesh, bands at 4 k-points): 74 s on 16 vCPUs (Intel Xeon).", "r²SCAN+SOC single point with band energies (16 atoms, 3×3×3 k-mesh, with a search for the band edges over many further k-points): 27 s on 16 vCPUs (Intel Xeon).", "r²SCAN+SOC single point with independent-particle optics (16 atoms, 4×4×4 k-mesh, 12×12×12 k-mesh for the optics, 364 bands): 13 min on 16 vCPUs (Intel Xeon).", "r²SCAN single point with independent-particle optics (16 atoms, 4×4×4 k-mesh, 12×12×12 k-mesh for the optics, 182 bands): 70 s on 16 vCPUs (Intel Xeon).", "r²SCAN single point with independent-particle optics (16 atoms, 50 k-points, 182 bands, k·p interpolation between the k-points): 2.2 min on 4 vCPUs (Intel Xeon).", "Together these used 4.5 vCPU-hours."]}}